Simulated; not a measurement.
{"formula": "Ni3AlGe", "space_group": "P-1", "property": "relaxed structure and formation energy", "method": {"name": "r²SCAN", "program": "dft", "known_error": "On alloys and other crystals with few anions or none in our tests, it missed measured formation enthalpies by 0.05 eV per atom and volumes by 1.5% on average. Its competing phases and elements may have used any of our builds. Put on one zero, their energies agreed within 0.13 meV per atom in nine of ten, but about one magnetic run in fifty ended in another state."}, "notes": ["A learned potential took the relaxation's first steps, and DFT finished it. No distortion of lower symmetry was looked for, except any that an order of spins or orbitals brings, so the crystal may be unstable against one.", "The hull is built from a list of measured and predicted phases of these elements, in the same method. Most of those were relaxed by a learned potential and then loosely by DFT, which in a few left the potential's cell as it was.", "In our tests the cohesive energies of 22 transition metals missed by 0.4 eV per atom on average, and a compound carries its elements' errors in proportion.", "The states at the Fermi level are averaged over about 0.1 eV.", "A label such as Ni1 counts that element's sites, in the structure's order.", "The formation energy is relative to ferromagnetic fcc Ni, fcc Al and diamond Ge.", "Our list of phases has no other structure of this formula, so none was compared."], "structure": {"cell": {"a": 4.65, "b": 4.679, "c": 6.465, "alpha": 72.58, "beta": 71.58, "gamma": 62.83}, "sites": [["Ni", "2i", 0.0362, 0.2521, 0.4513], ["Ni", "2i", 0.2368, 0.2199, 0.0384], ["Ni", "2i", 0.3449, 0.7541, 0.7681], ["Al", "2i", 0.4686, 0.2298, 0.6331], ["Ge", "2i", 0.1529, 0.7024, 0.1647]], "relaxed_in": "r²SCAN", "before_relaxation": {"source": "a calculated one from the Alexandria database", "space_group": "P-1", "cell": {"a": 4.714, "b": 4.744, "c": 6.543, "alpha": 71.94, "beta": 71.51, "gamma": 62.58}, "sites": [["Ni", "2i", 0.0356, 0.2523, 0.4525], ["Ni", "2i", 0.2378, 0.22, 0.0388], ["Ni", "2i", 0.3429, 0.7555, 0.766], ["Al", "2i", 0.4698, 0.2288, 0.6339], ["Ge", "2i", 0.1541, 0.7008, 0.1636]]}}, "values": {"formation_energy_eV_per_atom": -0.345, "energy_above_hull_meV_per_atom": 83, "cohesive_energy_eV_per_atom": 4.63, "band_gap_eV": 0.0, "states_at_fermi_level_per_eV_per_atom": 0.32, "unenhanced_sommerfeld_coefficient_mJ_per_K2_per_mol_of_atoms": 0.76, "density_g_per_cm3": 7.84, "volume_Å3_per_atom": 11.67, "magnetic_order": "none", "dimensions_of_bonding": 3, "is_polar": false, "nearest_neighbours_Å": {"Ni–Ge": 2.39, "Ni–Ni": 2.39, "Ni–Al": 2.4}, "neighbours": {"Ni1": "2 Ge at 2.40 and 2.50 Å, 6 Ni at 2.40 to 2.77 Å and 4 Al at 2.43 to 2.58 Å [anticuboctahedron]", "Ni2": "6 Ni at 2.39 to 2.74 Å, 4 Ge (3 at 2.40 to 2.48 and 1 at 2.87 Å) and 2 Al at 2.49 and 2.71 Å", "Ni3": "3 Ge (1 at 2.39, 1 at 2.41 and 1 at 2.58 Å), 3 Al (1 at 2.40, 1 at 2.45 and 1 at 2.61 Å) and 6 Ni at 2.56 to 2.77 Å", "Al": "9 Ni at 2.40 to 2.71 Å, 2 Ge at 2.67 and 2.68 Å and 1 Al at 2.68 Å", "Ge": "9 Ni at 2.39 to 2.87 Å and 2 Al at 2.67 and 2.68 Å"}, "shortest_distances_of_other_pairs_Å": {"Ge–Ge": 3.01}, "lowest_mixture_of_other_formulas": [{"formula": "Ni5Ge3", "space_group": "C2/c", "share_of_atoms": 0.533, "formation_energy_eV_per_atom": -0.27, "structure_is_from": "the Materials Project"}, {"formula": "Ni5Al3", "space_group": "Cmmm", "share_of_atoms": 0.267, "formation_energy_eV_per_atom": -0.559, "structure_is_from": "the Materials Project"}, {"formula": "NiAl", "space_group": "Pm-3m", "share_of_atoms": 0.2, "formation_energy_eV_per_atom": -0.676, "structure_is_from": "the Materials Project"}], "energy_above_that_mixture_meV_per_atom": 83}, "notes_on_the_results": {"notes": ["No lower state came from starting with parallel spins."]}, "run_times": {"relaxation_and_ground_state": ["The learned potential PET-OMat, first guess at the structure, which DFT may not use (10 atoms): 10 s on 4 vCPUs (AMD EPYC).", "r²SCAN single point (10 atoms, 90 k-points, spin-polarised): 18 s on 4 vCPUs (Intel Xeon).", "r²SCAN single point, 4 runs (10 atoms): from 12 s to 36 s (both of those: 320 k-points, spin-polarised, light settings) on 16 vCPUs, summing to 76 s.", "r²SCAN relaxation (10 atoms, 320 k-points, 6 steps): 8 s on 16 vCPUs (AMD EPYC).", "r²SCAN single point with band energies (10 atoms, 420 k-points, bands at 916 k-points): 22 s on 16 vCPUs (AMD EPYC).", "Together these used 30 vCPU-minutes."]}}